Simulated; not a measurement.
{"formula": "Cu3PS4", "space_group": "Pmn2_1", "property": "relaxed structure and ground state", "method": {"name": "OFR2", "program": "VASP 6.6.1", "in_general": "The crystal is relaxed with density functional theory in VASP, a plane-wave PAW code, using OFR2, a meta-GGA functional that takes the density's Laplacian in place of the orbitals' kinetic energy, with spin. DFT starts from a learned potential's guess (PET-MAD or PET-OMat) where that lies near the starting structure, and from the starting structure too where the guess goes far. A few collinear magnetic orders are tried wherever a moment survives, and the relaxation keeps the starting symmetry unless such an order lowers it. All this is at 0 K, for perfectly ordered crystals, without zero-point energy, spin–orbit coupling, a Hubbard U or long-range dispersion forces. VASP gives the energies, forces and stresses, and our own optimiser moves the atoms and the cell, with the stress corrected for the finite cutoff. In our tests 14 of 17 magnets with up to four atoms gave a result, for 4 to 38 core-hours each, and most larger ones hadn't after three hours on 16 CPUs. Its stress missed its energy's slope by enough to move the volumes of elemental H, Mn and Fe by 4 to 5%, and its forces on Zr were noisy by up to 0.08 eV/Å. Two elements that it doesn't take here converged in it to energies that seem too low by over 0.1 eV per atom, and a compound could do the same.", "caveats": ["In our tests this functional took one or more elements, which it isn't run on, to energies that seem too low by over 0.1 eV per atom. A compound could do the same."]}, "values": {"volume_Å3_per_atom": 16.95, "density_g_per_cm3": 4.28, "formation_energy_eV_per_atom": -0.314, "band_gap_eV": 1.12, "least_direct_gap_eV": 1.12, "magnetic_order": "none"}, "structure": {"cell": {"a": 7.195, "b": 6.266, "c": 6.017}, "sites": [["Cu", "2a", 0, 0.1508, 0], ["Cu", "4b", 0.2467, 0.3243, 0.4914], ["P", "2a", 0, 0.8257, 0.5025], ["S", "2a", 0, 0.1383, 0.6241], ["S", "2a", 0, 0.8209, 0.1547], ["S", "4b", 0.2396, 0.6667, 0.6183]], "relaxed_in": "OFR2", "starting_structure": "a measured one from the Crystallography Open Database", "before_relaxation": {"space_group": "Pmn2_1", "cell": {"a": 7.282, "b": 6.339, "c": 6.075}, "sites": [["Cu", "2a", 0, 0.1475, 0], ["Cu", "4b", 0.2456, 0.3216, 0.489], ["P", "2a", 0, 0.8234, 0.5016], ["S", "2a", 0, 0.1281, 0.6193], ["S", "2a", 0, 0.8175, 0.1601], ["S", "4b", 0.233, 0.668, 0.6119]]}}, "measured": ["Measured at an unlisted temperature: a = 7.282 Å, b = 6.339 Å and c = 6.075 Å (Zeitschrift für Kristallographie 217, 51, 2002; COD 8104123). The relaxed volume is 3.3% smaller. In the measured cell, the relaxed fractional coordinates put every atom within 0.07 Å of its measured place."], "notes_on_the_results": {"notes": ["Relaxed Cu₃PS₄: space group Pmn2_1, 16 atoms in the primitive cell, 16.95 Å³ per atom, 4.28 g/cm³", "Neighbours: Cu1 has 4 S (1 at 2.26, 1 at 2.27 and 2 at 2.31 Å) [CuS₄ tetrahedron]. Cu2 has 4 S at 2.25 to 2.28 Å [CuS₄ tetrahedron, angles 105 to 114°]. P has 4 S (2 at 2.09 and 2 at 2.11 Å). S1 has 1 P at 2.09 Å and 3 Cu (1 at 2.26 and 2 at 2.27 Å). S2 has 1 P at 2.09 Å and 3 Cu (2 at 2.26 and 1 at 2.27 Å). S3 has 1 P at 2.11 Å and 3 Cu (1 at 2.25, 1 at 2.28 and 1 at 2.31 Å). The shortest Cu–Cu distance is 3.49 Å.", "Formation energy: −0.314 eV per atom, from fcc Cu (space group Fm-3m), black P (space group Cmce; measured enthalpies usually start from red P or else from white P, which lies higher) and orthorhombic S₈ (space group Fddd).", "Magnetism: no moments survive from a start with parallel spins.", "Band gap (OFR2): 1.12 eV, direct, at Γ."]}, "run_times": {"this_calculation": ["VASP, OFR2 single point (16 atoms, 3×3×3 k-mesh, spin-polarised, light settings): 3.8 min on 4 vCPUs (AMD EPYC).", "VASP, OFR2 single point (16 atoms, 96 k-points): 92 s on 16 vCPUs (Intel Xeon).", "The learned potential PET-OMat, finite-difference Hessian to precondition DFT's relaxation (16 atoms): 12 s on 4 vCPUs (Intel Xeon).", "VASP, OFR2 relaxation (16 atoms, 3×3×3 k-mesh, 3 steps): 2.4 min on 16 vCPUs (Intel Xeon).", "VASP, OFR2 single point with band energies (16 atoms, 36 k-points, bands at 94 k-points): 3.8 min on 16 vCPUs (AMD EPYC).", "Together these used 2.3 vCPU-hours."]}}